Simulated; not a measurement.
{"formula": "LiNbCoGa", "space_group": "F-43m", "property": "Bader charges", "method": {"name": "r²SCAN, with Bader's analysis of the density", "program": "our DFT code", "known_error": "In our tests on over 100 crystals, our DFT code's and VASP's mean charges of an element differed by 0.01 e in the median, and by about 0.3 e at most, in perchlorates, where our DFT code's match a calculation with all the electrons."}, "notes": ["A Bader charge is not an oxidation state: in a salt it's usually smaller, and in an alloy it also counts how the atoms share the space.", "Our own script averages the atoms' charges, and gives any maximum of the density on a bond between two like atoms of a non-metal or metalloid to those atoms.", "The remaining notes are on the crystal's structure and ground state.", "In an intermetallic compound, boride, carbide or silicide of a transition metal, the gap in r²SCAN can be too wide as well as too narrow."], "values": {"mean_charges_e": {"Li": 0.81, "Nb": 0.85, "Co": -1.16, "Ga": -0.5}, "mean_basin_volumes_Å3": {"Li": 2.8, "Nb": 15.6, "Co": 16.0, "Ga": 16.6}}, "structure": {"cell": {"a": 5.884}, "sites": [["Li", "4a", 0, 0, 0], ["Nb", "4c", 0.25, 0.25, 0.25], ["Co", "4b", 0.5, 0.5, 0.5], ["Ga", "4d", 0.75, 0.75, 0.75]], "relaxed_in": "r²SCAN", "starting_structure": "a calculated one from the Alexandria database"}, "ground_state": {"method": "r²SCAN", "program": "our DFT code", "energy_above_hull_meV_per_atom": 0, "magnetic_order": "none"}, "run_times": {"this_property": ["Our DFT code, r²SCAN single point with Bader charges (4 atoms, 9×9×9 k-mesh): 10 s on 4 vCPUs (Intel Xeon)."]}}